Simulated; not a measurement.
{"step": "MoO2(acac)2* → MoO2(CH3C(O)CC(CH3)O)(acac)* + H*", "covered_by": "O*, 16 in the cell, or 9.1 a nm²", "abbreviations": {"acac": "acetylacetonate, C5H7O2"}, "face": "Mo(110)", "about": "Part of a network of reactions for the thermal atomic layer deposition of Mo on itself. The slab was cut from the crystal at rev-vdW-DF2's lattice (a = 3.149 Å), and is 6.7 Å thick, with its lowest 50% of atoms held. In rev-vdW-DF2's tests of this slab with Cl, CO and an adatom, a finer k-mesh than the energies' moved an energy of adsorption by up to 0.03 eV (1.5%), a wider cell (where the site was the same) by 0.02 eV (0.8%), and more held layers by 0.02 eV (0.9%), where the percentages are of those energies' mean size. ", "method": "Plane-wave PAW DFT in our DFT code. rev-vdW-DF2 made the structures and vibrations, from starts that learned potentials proposed, and r²SCAN+rVV10, optB88-vdW and RPBE are single points on those structures. optB88-vdW is close kin to rev-vdW-DF2, so their agreement shows little. RPBE has no dispersion, so it binds large fragments too weakly, to the slab and to each other. A star marks what is adsorbed. Energies are electronic, with no zero-point energy unless they say so. PET-MAD ran with D3 dispersion. The slab is Mo100, with its lowest 50 atoms held, in a cell of 1.75 nm² by 25 Å, with a dipole correction. Its k-mesh is 2×2 shifted for structures and 3×3 for energies, which are extrapolated from a Gaussian smearing of 0.2 eV. Each energy had a search for lower electronic states. rev-vdW-DF2's also tested for a magnet, and the other methods have spin only where it found one. In a bond or a structure the slab's atoms are marked (s) and the layer's (l), and z is from the slab's highest atom under the layer alone. Atoms count as bonded within 1.22 times the sum of their covalent radii plus 0.1 Å, and hollows of different stacking aren't told apart. Wavenumbers are with the slab held still, so by the reduced mass the stretch of a bond to one of its atoms is too low, by up to about half where that atom is much the lighter. The layer is held still too, so the stretch of a heavy atom's bond to one of its light atoms can be several times too low. The layer's copies are spectators, and whatever the equation names is added to them. Every structure has that same count, which stay whole on the slab but are arranged anew, and its energy is taken against the layer alone, as its own search arranged it, which needn't be the lowest way. What is added can squeeze the spectators into the rest of a small cell, which can cost more than on a wide face at this coverage. Only a metal atom that is added, bare or in a complex, may bond to spectators, and not if one of its ligands is their like. Any other bond to one counts as another species, and so as another step. Whether such a layer would form, or last at a process's temperature, isn't tested here. Each reactant and product is at its lowest found, in a cell of its own with the whole layer. But MoO2(acac)2* was sought by landing the free molecule, so a lower form may lie behind a barrier. A path may pass through such a form, and the values still count from the given one.", "the_layer_alone_in_rev-vdW-DF2": {"copies_by_their_bonds": {"O to 3 Mo": 15, "O to 4 Mo": 1}}, "search": "The learned potential PET-MAD began 18 scans and 40 guesses with the bonds half made, tried tops in 64 further arrangements of the spectators, and refined the lowest. DFT tried 3 of its lowest paths, and a lower one may exist. Moves between sites, of the spectators too, are taken to be faster than the step.", "known_errors": ["Against 15 barriers of small molecules on Ru, Rh, Ir and NiAl, derived from measurements (three are those of functionals that match molecular beams, one of them RPBE), the mean absolute error was 0.41 eV (46% of the mean size) in rev-vdW-DF2, 0.50 (55%) in r²SCAN+rVV10, 0.35 (39%) in optB88-vdW and 0.16 (18%) in RPBE. On average rev-vdW-DF2 put the 7 from the gas 0.56 eV (77%) too low, the 5 splittings on the surface 0.29 eV (31%) too low and the 3 recombinations 0.28 eV (22%) too high. In rev-vdW-DF2, 29 differences between them of over 0.2 eV (0.87 on average) were 58% off, and 86% had the right sign. So rev-vdW-DF2 missed our pass mark (0.2 eV and 25%, with differences under 50% off and 85% right in sign). RPBE met it. Trends between faces are barely tested. No measured case had a halogen, a precursor or a large ligand, or was on Mo or a silicide.", "In all 26 whole reactions that were checked against tabulated enthalpies (of metal halides, carbonyls and RuO₄), all four methods put the way from the gaseous precursor to the film too far uphill, by a mean 1.6 to 1.9 eV a molecule (47% to 57% of the mean size). Their spread doesn't show this error, and how it's shared among the steps is unknown.", "That check is of clean faces. Among spectators only two values were checked, water's binding among O on Ru and CO's barrier to burning among O on Rh (with 0.44 of a layer, against the measured 0.5), and the mean absolute error was 0.18 eV (20% of the mean size) in rev-vdW-DF2, 0.33 (37%) in r²SCAN+rVV10, 0.18 (21%) in optB88-vdW and 0.27 (30%) in RPBE. These are too few for a pass.", "A lower arrangement may exist. A fragment that is no step's reactant has seldom had such a start.", "Of 161 random states and tops on covered faces, a search twice as long from another seed found one lower by over 0.1 eV for 29 (18%), by 1.12 eV at most, and only a higher one for 25. It found one for 1 of the 2 that had none.", "In 14 random cases with no spin in the narrower cells, VASP's r²SCAN+rVV10 gave the saddles' heights over their two ends within 0.008 eV of this program's on average (1.0% of their mean size), and 0.04 eV at worst."], "outcome": "The top is a saddle that was converged on DFT's forces, with a negative curvature along its mode. DFT relaxations from its two sides gave the structures before and after it. Those could stop at 0.05 eV/Å, so either may be a shelf and no true minimum.", "top_above_the_reactants_eV": {"covered": {"rev-vdW-DF2": 1.23, "r²SCAN+rVV10": 1.38, "optB88-vdW": 1.31, "RPBE": 1.33, "range": "0.15 eV, 11% of their mean size (0.15 eV without RPBE)"}, "clean": {"r²SCAN+rVV10": 0.68, "optB88-vdW": 0.68, "RPBE": 0.7}}, "top_above_the_free_molecule_eV": {"covered": {"rev-vdW-DF2": -3.88, "r²SCAN+rVV10": -4.34, "optB88-vdW": -3.74, "RPBE": 0.01, "range": "4.35 eV, 145% of their mean size (0.60 eV without RPBE)", "signs": "too near zero to tell"}, "clean": {"rev-vdW-DF2": -5.41, "r²SCAN+rVV10": -5.99, "optB88-vdW": -5.27, "RPBE": -2.04}}, "rise_of_the_top_from_the_clean_face_eV": {"rev-vdW-DF2": 1.53, "r²SCAN+rVV10": 1.65, "optB88-vdW": 1.53, "RPBE": 2.05, "range": "0.52 eV, 31% of their mean size (0.12 eV without RPBE)", "signs": "agree"}, "entrance": "PET-MAD pressed the molecule through the layer onto the slab and lifted it off in several ways, and DFT relaxed only the highest point of the lowest one or two, with the height of its centre held and springs that keep its bonds from stretching far, which can raise it. A point whose layer then moved by over 0.8 Å is passed over, so the easiest way in may be lower. It lay 3.0 Å from the slab, and at -0.34 eV against the free molecule in rev-vdW-DF2. So no clear barrier over the gas was seen, but the potential may hide one further in.", "rates": {"about": "By transition-state theory, at kT/h over the highest in free energy of the top and the two sides, with no tunnelling, diffusion or count of equivalent paths. Where two fragments meet, a constant is per site, and is to be multiplied by both coverages. The adsorbate's atoms vibrate harmonically on a rigid slab, with imaginary modes and those under 50 cm⁻¹ raised to that, which understates the entropy of what is loosely bound. They leave out the layer's own vibrations and the entropy of its arrangements. The products apart have no energy here, so no rise to them is counted.", "°C": [200, 300, 400], "forward": {"rev-vdW-DF2_zero_point_change_to_the_top_eV": -0.17, "rev-vdW-DF2_prefactor_over_the_top_at_300_°C_per_s": "1.1e+13", "log10_rate_constant_per_s": {"rev-vdW-DF2": [1.7, 3.7, 5.2], "r²SCAN+rVV10": [0.1, 2.4, 4.0], "optB88-vdW": [0.8, 3.0, 4.6], "RPBE": [0.6, 2.8, 4.4], "range": [1.6, 1.3, 1.2], "range_without_RPBE": [1.6, 1.3, 1.2]}}, "from_the_gas": {"about": "Of an ideal gas that is trapped at every collision, and then either leaves or takes this step, on 15 sites a nm². It assumes a free way to where the path begins, which may be a ready hole in the layer, so the real chance may be orders of magnitude lower.", "collisions_per_site_and_s_at_10_Pa": [4500.0, 4100.0, 3700.0], "log10_chance_per_collision_if_the_way_in_is_free": {"rev-vdW-DF2": [0.0, 0.0, 0.0], "r²SCAN+rVV10": [0.0, 0.0, 0.0], "optB88-vdW": [0.0, 0.0, 0.0], "RPBE": [-8.4, -8.5, -8.6], "range": [8.4, 8.5, 8.6], "range_without_RPBE": [0.0, 0.0, 0.0]}}}, "in_rev-vdW-DF2": {"apart": {"MoO2(acac)2*": "Mo to 4 Mo; C to 3 Mo; C to 2 Mo; O to 1 Mo; O to 3 Mo (×2)", "H*": "H to 3 Mo"}, "along_the_path": {"before": {"eV_against_the_top_on_the_structures_mesh": -0.91, "parting_C8–H9_Å": 1.11, "bonded": "Mo to 4 Mo; C to 3 Mo; C to 1 Mo; O to 1 Mo; O to 3 Mo (×2)"}, "top": {"eV_against_the_top_on_the_structures_mesh": 0.0, "parting_C8–H9_Å": 1.66, "bonded": "Mo to 4 Mo; C to 3 Mo; H to 2 Mo; C to 1 Mo; O to 1 Mo; O to 3 Mo (×2)"}, "after": {"eV_against_the_top_on_the_structures_mesh": -0.72, "parting_C8–H9_Å": 3.42, "bonded": "Mo to 4 Mo; C to 3 Mo; H to 2 Mo; C to 2 Mo; O to 1 Mo; O to 3 Mo (×2)"}}, "at_the_top": {"bonds_to_the_slab_Å": {"Mo1–Mo(s)": [2.59, 3.02, 3.07, 3.41], "C8–Mo(s)": [2.21, 2.35, 2.46], "H9–Mo(s)": [1.88, 2.04], "C10–Mo(s)": [2.18], "O15–Mo(s)": [2.08], "O30–Mo(s)": [2.08, 2.1, 2.2], "O31–Mo(s)": [2.07, 2.09, 2.09]}, "own_bonds_Å": {"C2–C6": 1.49, "Mo1–O7": 2.08, "C6–O7": 1.29, "C6–C8": 1.45, "C8–C10": 1.54, "C10–C11": 1.51, "Mo1–O15": 2.06, "C10–O15": 1.41, "C16–C20": 1.5, "Mo1–O21": 2.02, "C20–O21": 1.3, "C20–C22": 1.4, "C22–C24": 1.4, "C24–C25": 1.5, "Mo1–O29": 2.05, "C24–O29": 1.29, "Mo1–O30": 2.17, "Mo1–O31": 2.04}, "bader_charge_e": -2.24, "bader_charges_e": {"Mo1": 1.87, "C2": 0.01, "C6": 0.73, "O7": -1.08, "C8": -0.52, "C10": 0.28, "C11": 0.04, "O15": -1.05, "C16": 0.02, "C20": 0.71, "O21": -1.1, "C22": -0.02, "C24": 0.74, "C25": 0.02, "O29": -1.09, "O30": -1.09, "O31": -1.08}, "work_function_eV": {"the_layer_alone": 5.62, "with_it": 4.67}, "wavenumbers_cm-1": "1057i 20 49 63 81 88 101 115 119 140 149 153 165 176 187 206 230 230 237 256 277 288 293 314 335 363 390 400 414 427 449 456 485 499 502 535 538 560 564 584 591 645 651 666 726 778 853 908 935 938 987 990 1002 1007 1014 1018 1019 1044 1074 1109 1170 1226 1275 1321 1333 1344 1346 1346 1355 1379 1405 1408 1413 1415 1423 1424 1428 1430 1506 1524 2929 2935 2941 2950 2993 2997 3004 3014 3033 3057 3058 3070 3121", "to_the_nearest_spectators_Å": ["H5–O(l) 2.24", "H19–O(l) 2.63", "H26–O(l) 2.66"], "structure_Å": "Mo1 0.00 0.00 2.11; C2 3.65 -1.89 3.30; H3 3.77 -1.63 4.36; H4 3.17 -2.88 3.26; H5 4.64 -1.94 2.82; C6 2.77 -0.86 2.68; O7 1.61 -0.69 3.24; C8 3.11 0.03 1.59; H9 4.66 0.50 1.24; C10 2.67 1.47 1.92; C11 3.26 2.14 3.13; H12 2.84 1.69 4.05; H13 4.36 2.05 3.15; H14 3.01 3.21 3.14; O15 1.27 1.61 1.94; C16 -2.55 2.58 4.40; H17 -1.77 3.17 4.91; H18 -3.43 2.46 5.03; H19 -2.83 3.14 3.49; C20 -1.98 1.26 3.97; O21 -0.82 1.33 3.40; C22 -2.67 0.06 4.17; H23 -3.63 0.10 4.68; C24 -2.16 -1.20 3.85; C25 -2.84 -2.46 4.28; H26 -2.84 -3.18 3.45; H27 -3.86 -2.27 4.62; H28 -2.27 -2.91 5.10; O29 -1.06 -1.39 3.19; O30 -1.96 0.15 1.20; O31 0.50 -1.71 1.11; Mo(s) 0.90 1.86 -0.09; Mo(s) 1.97 -0.86 -0.08; Mo(s) -1.86 1.80 -0.11; Mo(s) -0.77 -0.75 -0.24; Mo(s) 3.59 1.65 -0.05; Mo(s) 4.65 -0.78 -0.15; Mo(s) -3.49 -0.77 -0.08; Mo(s) 0.20 -3.37 -0.12; O(l) 6.03 -1.70 1.09; O(l) -3.35 3.05 0.91; O(l) -3.79 -2.47 1.06"}}, "doubts": ["Some of these results are doubtful; see the notes after them."], "notes_on_the_results": {"doubts": ["In rev-vdW-DF2 1 of 4 starts of MoO2(acac)2* on the clean face didn't stay as they were. The lowest of those became MoO(acac)2* + O*, 0.04 eV below the given state, which may be short-lived."]}, "run_times": ["a search for a fragment's layers with the learned potential PET-MAD (137 atoms): 3,365 s on 16 vCPUs (AMD EPYC).", "anneals by molecular dynamics, and relaxations with a learned potential, and not DFT (116 atoms): 121 s on one shared H100.", "relaxations with a learned potential, and not DFT (116 atoms): 2 s on one shared H100.", "rev-vdW-DF2 relaxation of a slab in our DFT code, 4 runs (116 atoms): 97 to 156 s each on 16 vCPUs (AMD EPYC).", "rev-vdW-DF2 single point on a slab in our DFT code, with a search for lower electronic states, 3 runs (116 atoms): 46 to 705 s each on 16 vCPUs (AMD EPYC).", "a search for a fragment's poses with the learned potential PET-MAD (131 atoms): 2,301 s on 16 vCPUs (AMD EPYC).", "a search for a step's saddles with the learned potential PET-MAD, 2 runs (131 to 147 atoms): 603 to 2,607 s each on 16 vCPUs (AMD EPYC).", "a search for a fragment's poses among spectators with the learned potential PET-MAD (147 atoms): 2,351 s on 16 vCPUs (Intel Xeon).", "rev-vdW-DF2 search for a saddle and its ends in our DFT code, with the learned potential PET-MAD choosing the steps (147 atoms): 3,891 s on 16 vCPUs (Intel Xeon).", "r²SCAN+rVV10 single point on a slab in our DFT code, with a search for lower electronic states, 2 runs (116 to 147 atoms): 399 to 526 s each on 16 vCPUs (AMD EPYC).", "optB88-vdW single point on a slab in our DFT code, with a search for lower electronic states, 2 runs (116 to 147 atoms): 96 to 173 s each on 16 vCPUs (AMD EPYC).", "RPBE single point on a slab in our DFT code, with a search for lower electronic states, 2 runs (116 to 147 atoms): 96 to 124 s each on 16 vCPUs (AMD EPYC).", "a run of our DFT code that needed more memory (147 atoms): 798 s on 16 vCPUs (Intel Xeon).", "rev-vdW-DF2 single point on a slab in our DFT code, with a search for lower electronic states (147 atoms): 297 s on 32 vCPUs (AMD EPYC).", "rev-vdW-DF2 force constants of an adsorbate by finite differences in our DFT code, 6 runs (147 atoms): 1,393 to 3,030 s each on 16 vCPUs (AMD EPYC, Intel Xeon)."]}